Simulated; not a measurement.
{"formula": "Mn2Pd3Pt", "space_group": "Cmmm", "property": "orbital make-up of the electronic states", "method": {"name": "r²SCAN, with Löwdin's projections of the states", "program": "our DFT code", "known_error": "In our tests on 61 crystals, our DFT code and VASP agreed within 0.05 eV on a centre and 1 point on a share nine times in ten, but another choice of orbitals often changes a share by 10 to 60% of itself, and typically moves a centre by 0.1 eV, or by 0.3 for an early metal's d and 0.7 for a metal's p."}, "notes": ["Our DFT code projects the states on free atoms' orbitals, made orthogonal by Löwdin's method, and our own script averages over energy, so counts and shares are approximate.", "A shell's centre is the mean energy of the middle 80% of its filled states, over all its element's atoms, and its marks are the means around their 10% and 90% points. Its count includes its share of the bonds, so a formally empty shell has one too.", "Energies are from the Fermi level, and states are counted down to −12 eV. A shell may have gaps between its marks, so its centre is a mean and needn't be a level. Weight in a distant band can pull a mark far out, and the centre too.", "Densities of states are of both spins, and are converged to about 5%, except beside narrow peaks and in dips. Those at the Fermi level are averaged over about 0.1 eV, so beside a steep edge they take in its tail.", "The rest of the states lies in shells that aren't named, such as most elements' outer s, or in no orbital, as between the atoms. Most metals' empty p shells aren't projected on, so their neighbours' counts and shares take in part of that weight.", "These states are calculated without spin–orbit coupling, which would split Pt 5d.", "The remaining notes are on the crystal's structure and ground state.", "r²SCAN can give a metal moments that are too large, or that the real one lacks, and can choose the wrong order.", "r²SCAN's large moments on Mn made several metals' volumes over 5% too large in our tests."], "structure": {"cell": {"a": 3.938, "b": 11.841, "c": 3.83}, "sites": [["Mn", "4i", 0, 0.3389, 0], ["Pd", "2c", 0.5, 0, 0.5], ["Pd", "4j", 0, 0.1695, 0.5], ["Pt", "2a", 0, 0, 0]], "relaxed_in": "r²SCAN", "starting_structure": "a calculated one from the Alexandria database"}, "values": {"filled_shells": {"Mn 3d": {"electrons_per_atom": 5.4, "centre_eV": -3.24, "lower_mark_eV": -5.0, "upper_mark_eV": -1.4}, "Pd 4d": {"electrons_per_atom": 9.4, "centre_eV": -2.98, "lower_mark_eV": -5.0, "upper_mark_eV": -1.0}, "Pt 5d": {"electrons_per_atom": 9.1, "centre_eV": -3.07, "lower_mark_eV": -5.2, "upper_mark_eV": -0.8}}, "states_at_the_fermi_level_per_eV_per_atom": 0.35, "mean_states_per_eV_per_atom_in_ranges_from_the_fermi_level": {"−1.5 to 0 eV": 1.03, "−0.3 to 0 eV": 0.44, "0 to 0.3 eV": 0.42, "0 to 1.5 eV": 0.36}, "shares_at_the_fermi_level_percent": {"Pd 4d": 36, "Pt 5d": 20, "Mn 3d": 13, "the rest": 31}, "states_at_the_fermi_level_per_eV_per_atom_of_its_element": {"Mn 3d": 0.14, "Pd 4d": 0.25, "Pt 5d": 0.42}}, "ground_state": {"method": "r²SCAN", "program": "our DFT code", "energy_above_hull_meV_per_atom": 27, "magnetic_order": "antiferromagnetic"}, "notes_on_the_results": {"notes": ["Within 1.5 eV of the Fermi level the density of states, per eV and atom and averaged over about 0.1 eV, is highest (1.66) at −1.45 eV. Within 1.5 eV of the Fermi level it is lowest (0.25) at +1.30 eV."]}, "run_times": {"this_property": ["Our DFT code, r²SCAN single point with density of states (6 atoms, 900 k-points, 5,508-point k-mesh for the density of states, spin-polarised): 2.6 min on 16 vCPUs (Intel Xeon)."]}}